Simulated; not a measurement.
{"formula": "SrNiAs2", "space_group": "Cmcm", "property": "electric field gradients and quadrupole couplings", "method": {"name": "r²SCAN", "program": "our DFT code", "known_error": "In our tests on 74 crystals, 83 quadrupole couplings of various elements lay typically 10% from the measured ones, and within 25% four times in five, though small ones can be far off."}, "notes": ["The gradients are for atoms at rest. Vzz is the tensor's principal value of largest size. A coupling is the size of eQVzz/h, for the isotope's tabulated quadrupole moment Q (Stone, IAEA, INDC(NDS)-0833, 2021). A site's number counts its element's sites in the structure's order.", "The gradient at Ni is less sure than the known error says. In our repeats of gradients over 0.3 × 10²¹ V/m² that passed our other checks, our DFT code's and VASP's sizes differed by over a quarter at 17 of 48 sites of Ni and 12 of 44 of Ir, against 4% of all others."], "caution": "Some of these results are doubtful; see the notes after them.", "values": {"sites": {"Sr": {"Vzz_1e21_V_per_m2": -0.58, "asymmetry": 0.03, "isotope": "87Sr", "quadrupole_coupling_size_MHz": 4.26, "highest_NQR_line_MHz": 0.71}, "Ni": {"Vzz_1e21_V_per_m2": 1.81, "asymmetry": 0.15, "isotope": "61Ni", "quadrupole_coupling_size_MHz": 7.09, "highest_NQR_line_MHz": 3.56}, "As1": {"Vzz_1e21_V_per_m2": 23.1, "asymmetry": 0.76, "Vzz_axis": "along c", "isotope": "75As", "quadrupole_coupling_size_MHz": 174, "highest_NQR_line_MHz": 94.9}, "As2": {"Vzz_1e21_V_per_m2": -12.2, "asymmetry": 0.11, "Vzz_axis": "along b", "isotope": "75As", "quadrupole_coupling_size_MHz": 91.5, "highest_NQR_line_MHz": 45.8}}}, "structure": {"cell": {"a": 4.42, "b": 16.346, "c": 4.425}, "sites": [["Sr", "4c", 0, 0.1054, 0.25], ["Ni", "4c", 0, 0.312, 0.25], ["As", "4c", 0, 0.4567, 0.25], ["As", "4c", 0, 0.7492, 0.25]], "relaxed_in": "r²SCAN", "starting_structure": "a calculated one, made by putting other elements into a structure from the Materials Project or the Crystallography Open Database and relaxing it with the learned potential PET-OMat"}, "ground_state": {"method": "r²SCAN", "program": "our DFT code", "energy_above_hull_meV_per_atom": 0, "magnetic_order": "none"}, "notes_on_the_results": {"notes": ["By Löwdin's projections, As1's p orbital along the axis of Vzz holds 0.96 electrons, and the two across it 1.31 each on average; As2's p orbital along the axis of Vzz holds 1.36 electrons, and the two across it 1.15 each on average. These counts move charge from anions to cations, so they compare only between sites with like neighbours, and to about 0.03 electron. In our tests such counts followed large changes of a gradient, but not always those of about 10%.", "At Sr and Ni, a coarser mesh of k-points may change the gradient by up to a quarter, or by 0.04 × 10²¹ V/m² where it is small."]}, "run_times": {"this_property": ["Our DFT code, r²SCAN single point with electric field gradients, 2 runs (8 atoms): 17 s (1,188 k-points) and 33 s (2,688 k-points) on 16 vCPUs (AMD EPYC).", "Our DFT code, r²SCAN single point (8 atoms, 540 k-points): 39 s on 4 vCPUs (AMD EPYC).", "Together these used 16 vCPU-minutes."]}}